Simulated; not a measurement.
{"material": "amorphous Sn₀.₇Hf₀.₃O₂ on GaN", "family": "amorphous insulators on GaN and silicon carbide", "design": {"channel": "GaN", "host": "Sn", "guest": "Hf", "share": 0.3, "nitrogen": 0}, "what": "one periodic stack of partly crystallised Sn₀.₇Hf₀.₃O₂ and GaN(0001), with two interfaces", "formula": "Ga120Hf11Sn26H18N120O83", "method": "Quenched from the melt with the learned potential PET-MAD, and partly relaxed in r²SCAN with the channel's inner planes held. The barriers use this stack's line-up, HSE06 edges for the channel, and dielectric-dependent PBE0 edges for the vibrating glass. The channel is two mirrored halves, whose backs are capped with hydrogen and face each other across a gap.", "check_against_measurements": {"summary": "Barriers for holes were compared with 18 photoemission values from three groups, mostly of simple oxides on GaN. A change of insulator within one group's values was 0.63 eV off, against 1.03 eV for predicting no change, but among the metal oxides alone it was hardly better than predicting no change. Barriers for electrons failed the same check (1.6 eV off, no better than no change), and oxynitrides, the interface's own dipole and the other properties are unchecked.", "properties": {"barrier for holes": {"bar": "missed, with an error in a change of 0.63 eV, where 0.5 was allowed and predicting no change gives 1.03", "least_change_taken_as_resolved": "0.65 eV"}}, "failed": {"barrier for electrons": "an error in a change of 1.63 eV, against a bar of 0.50 and 1.60 for predicting no change"}}, "known_limit": "Against 12 measured cases on GaN and SiC, ten of this method's conduction edges were within about 0.8 eV, as often high as low. MgO's was about 3 eV too low, and that of an oxide of Al and Ti 1.5 eV too high. So a change in the barrier for electrons between insulators was no better than predicting none.", "caveats": ["By our own rule, a cell is partly crystallised if its cations' strongest Bragg peak is over half a perfect crystal's. Glassy ones have 0.15 to 0.4 of it, and some lie between.", "The hybrid's gaps of these glasses can miss those of real films by about 2 eV either way. Silica's is 9.9 eV against a measured 8.9 (Afanas'ev and Stesmans, 2000), and MgO's barriers on GaN are 2.3 eV for holes and 0.1 for electrons, against a measured 1.2 and 2.8 (Supardan and colleagues, 2019)."], "quench_ps": 13.8, "partly_crystallised": true, "strongest_bragg_peak_of_the_cations": 0.579, "barriers_ev": {"electrons": -0.38, "holes": 1.146}, "r2scan_gap_at_one_k_point_ev": 1.782, "largest_force_left_ev_angstrom": 0.062, "structure_from_learned_potential": {"lattice_angstrom": [[9.567, 5.524, 0.0], [-9.567, 5.524, 0.0], [0.0, 0.0, 46.524]], "sites_fractional": [["Ga", 0.0001, 0.4987, 0.605], ["Ga", 0.1663, 0.833, 0.6012], ["Ga", 0.9998, 0.9999, 0.6024], ["Ga", 0.166, 0.3327, 0.6035], ["Ga", 0.3315, 0.6654, 0.6024], ["Ga", 0.3318, 0.1671, 0.6044], ["Ga", 0.5002, 0.4973, 0.6018], ["Ga", 0.6687, 0.8351, 0.602], ["Ga", 0.5017, 0.002, 0.6016], ["Ga", 0.6682, 0.3344, 0.6043], ["Ga", 0.8341, 0.6654, 0.6026], ["Ga", 0.8338, 0.1671, 0.6028], ["N", 0.1642, 0.6643, 0.5894], ["N", 0.3338, 0.0016, 0.5891], ["N", 0.1663, 0.1659, 0.5894], ["N", 0.3325, 0.4981, 0.5888], ["N", 0.5004, 0.8341, 0.589], ["N", 0.5005, 0.3299, 0.5898], ["N", 0.6687, 0.6674, 0.589], ["N", 0.834, 0.0013, 0.5889], ["N", 0.6688, 0.1692, 0.5892], ["N", 0.8343, 0.4989, 0.5897], ["N", 0.9989, 0.8333, 0.5887], ["N", 0.9994, 0.3335, 0.5895], ["Ga", 0.1659, 0.6657, 0.5474], ["Ga", 0.3335, 0.0008, 0.5473], ["Ga", 0.1671, 0.1668, 0.5476], ["Ga", 0.3329, 0.4993, 0.5473], ["Ga", 0.4999, 0.8334, 0.5472], ["Ga", 0.5002, 0.3323, 0.5477], ["Ga", 0.6672, 0.6668, 0.5472], ["Ga", 0.8336, 0.0005, 0.5471], ["Ga", 0.6674, 0.1677, 0.5474], ["Ga", 0.8337, 0.4995, 0.5478], ["Ga", 0.9996, 0.8333, 0.547], ["Ga", 0.0003, 0.3337, 0.5477], ["N", 0.0, 0.5, 0.5335], ["N", 0.1667, 0.8333, 0.5335], ["N", 0.0, 0.0, 0.5335], ["N", 0.1667, 0.3333, 0.5335], ["N", 0.3333, 0.6667, 0.5335], ["N", 0.3333, 0.1667, 0.5335], ["N", 0.5, 0.5, 0.5335], ["N", 0.6667, 0.8333, 0.5335], ["N", 0.5, 0.0, 0.5335], ["N", 0.6667, 0.3333, 0.5335], ["N", 0.8333, 0.6667, 0.5335], ["N", 0.8333, 0.1667, 0.5335], ["Ga", 0.0, 0.5, 0.4914], ["Ga", 0.1667, 0.8333, 0.4914], ["Ga", 0.0, 0.0, 0.4914], ["Ga", 0.1667, 0.3333, 0.4914], ["Ga", 0.3333, 0.6667, 0.4914], ["Ga", 0.3333, 0.1667, 0.4914], ["Ga", 0.5, 0.5, 0.4914], ["Ga", 0.6667, 0.8333, 0.4914], ["Ga", 0.5, 0.0, 0.4914], ["Ga", 0.6667, 0.3333, 0.4914], ["Ga", 0.8333, 0.6667, 0.4914], ["Ga", 0.8333, 0.1667, 0.4914], ["N", 0.1667, 0.6667, 0.4777], ["N", 0.3333, 1.0, 0.4777], ["N", 0.1667, 0.1667, 0.4777], ["N", 0.3333, 0.5, 0.4777], ["N", 0.5, 0.8333, 0.4777], ["N", 0.5, 0.3333, 0.4777], ["N", 0.6667, 0.6667, 0.4777], ["N", 0.8333, 1.0, 0.4777], ["N", 0.6667, 0.1667, 0.4777], ["N", 0.8333, 0.5, 0.4777], ["N", 0.0, 0.8333, 0.4777], ["N", 1.0, 0.3333, 0.4777], ["Ga", 0.1667, 0.6667, 0.4356], ["Ga", 0.3333, 1.0, 0.4356], ["Ga", 0.1667, 0.1667, 0.4356], ["Ga", 0.3333, 0.5, 0.4356], ["Ga", 0.5, 0.8333, 0.4356], ["Ga", 0.5, 0.3333, 0.4356], ["Ga", 0.6667, 0.6667, 0.4356], ["Ga", 0.8333, 1.0, 0.4356], ["Ga", 0.6667, 0.1667, 0.4356], ["Ga", 0.8333, 0.5, 0.4356], ["Ga", 0.0, 0.8333, 0.4356], ["Ga", 1.0, 0.3333, 0.4356], ["N", 0.0, 0.5, 0.4218], ["N", 0.1667, 0.8333, 0.4218], ["N", 0.0, 0.0, 0.4218], ["N", 0.1667, 0.3333, 0.4218], ["N", 0.3333, 0.6667, 0.4218], ["N", 0.3333, 0.1667, 0.4218], ["N", 0.5, 0.5, 0.4218], ["N", 0.6667, 0.8333, 0.4218], ["N", 0.5, 0.0, 0.4218], ["N", 0.6667, 0.3333, 0.4218], ["N", 0.8333, 0.6667, 0.4218], ["N", 0.8333, 0.1667, 0.4218], ["Ga", 0.0, 0.5, 0.3798], ["Ga", 0.1667, 0.8333, 0.3798], ["Ga", 0.0, 0.0, 0.3798], ["Ga", 0.1667, 0.3333, 0.3798], ["Ga", 0.3333, 0.6667, 0.3798], ["Ga", 0.3333, 0.1667, 0.3798], ["Ga", 0.5, 0.5, 0.3798], ["Ga", 0.6667, 0.8333, 0.3798], ["Ga", 0.5, 0.0, 0.3798], ["Ga", 0.6667, 0.3333, 0.3798], ["Ga", 0.8333, 0.6667, 0.3798], ["Ga", 0.8333, 0.1667, 0.3798], ["N", 0.1667, 0.6667, 0.366], ["N", 0.3333, 1.0, 0.366], ["N", 0.1667, 0.1667, 0.366], ["N", 0.3333, 0.5, 0.366], ["N", 0.5, 0.8333, 0.366], ["N", 0.5, 0.3333, 0.366], ["N", 0.6667, 0.6667, 0.366], ["N", 0.8333, 1.0, 0.366], ["N", 0.6667, 0.1667, 0.366], ["N", 0.8333, 0.5, 0.366], ["N", 0.0, 0.8333, 0.366], ["N", 1.0, 0.3333, 0.366], ["H", 0.3333, 1.0, 0.3441], ["H", 0.1667, 0.1667, 0.3441], ["H", 0.3333, 0.5, 0.3441], ["H", 0.5, 0.8333, 0.3441], ["H", 0.6667, 0.6667, 0.3441], ["H", 0.6667, 0.1667, 0.3441], ["H", 0.8333, 0.5, 0.3441], ["H", 0.0, 0.8333, 0.3441], ["H", 1.0, 0.3333, 0.3441], ["Ga", 0.997, 0.5008, 0.0009], ["Ga", 0.1688, 0.837, 0.9977], ["Ga", 0.0001, 0.0027, 0.0014], ["Ga", 0.1659, 0.3358, 0.0007], ["Ga", 0.3342, 0.6705, 0.9998], ["Ga", 0.3354, 0.1706, 0.9994], ["Ga", 0.5006, 0.5021, 0.9994], ["Ga", 0.6676, 0.8329, 0.9985], ["Ga", 0.5004, 0.9998, 0.9975], ["Ga", 0.6641, 0.3329, 0.0004], ["Ga", 0.8334, 0.6646, 0.0009], ["Ga", 0.8319, 0.1659, 0.0008], ["N", 0.165, 0.6697, 0.0132], ["N", 0.3347, 0.003, 0.0128], ["N", 0.1675, 0.17, 0.0138], ["N", 0.3321, 0.5025, 0.0135], ["N", 0.5018, 0.8338, 0.0132], ["N", 0.499, 0.3348, 0.014], ["N", 0.6663, 0.6666, 0.0139], ["N", 0.8327, 0.0005, 0.0141], ["N", 0.6652, 0.1648, 0.0136], ["N", 0.8317, 0.4983, 0.0148], ["N", 0.0033, 0.8365, 0.0135], ["N", 0.9989, 0.3339, 0.0143], ["Ga", 0.1667, 0.6677, 0.0553], ["Ga", 0.3338, 0.0004, 0.0548], ["Ga", 0.1672, 0.1673, 0.0558], ["Ga", 0.3336, 0.5008, 0.0555], ["Ga", 0.5007, 0.8338, 0.055], ["Ga", 0.4999, 0.3336, 0.0555], ["Ga", 0.6663, 0.6667, 0.0554], ["Ga", 0.8328, 0.9997, 0.0558], ["Ga", 0.6659, 0.1658, 0.0553], ["Ga", 0.8329, 0.4995, 0.0561], ["Ga", 0.0013, 0.8337, 0.0554], ["Ga", 0.9998, 0.3333, 0.0559], ["N", 0.0, 0.5, 0.0696], ["N", 0.1667, 0.8333, 0.0696], ["N", 0.0, 0.0, 0.0696], ["N", 0.1667, 0.3333, 0.0696], ["N", 0.3333, 0.6667, 0.0696], ["N", 0.3333, 0.1667, 0.0696], ["N", 0.5, 0.5, 0.0696], ["N", 0.6667, 0.8333, 0.0696], ["N", 0.5, 0.0, 0.0696], ["N", 0.6667, 0.3333, 0.0696], ["N", 0.8333, 0.6667, 0.0696], ["N", 0.8333, 0.1667, 0.0696], ["Ga", 0.0, 0.5, 0.1116], ["Ga", 0.1667, 0.8333, 0.1116], ["Ga", 0.0, 0.0, 0.1116], ["Ga", 0.1667, 0.3333, 0.1116], ["Ga", 0.3333, 0.6667, 0.1116], ["Ga", 0.3333, 0.1667, 0.1116], ["Ga", 0.5, 0.5, 0.1116], ["Ga", 0.6667, 0.8333, 0.1116], ["Ga", 0.5, 0.0, 0.1116], ["Ga", 0.6667, 0.3333, 0.1116], ["Ga", 0.8333, 0.6667, 0.1116], ["Ga", 0.8333, 0.1667, 0.1116], ["N", 0.1667, 0.6667, 0.1254], ["N", 0.3333, 1.0, 0.1254], ["N", 0.1667, 0.1667, 0.1254], ["N", 0.3333, 0.5, 0.1254], ["N", 0.5, 0.8333, 0.1254], ["N", 0.5, 0.3333, 0.1254], ["N", 0.6667, 0.6667, 0.1254], ["N", 0.8333, 1.0, 0.1254], ["N", 0.6667, 0.1667, 0.1254], ["N", 0.8333, 0.5, 0.1254], ["N", 0.0, 0.8333, 0.1254], ["N", 1.0, 0.3333, 0.1254], ["Ga", 0.1667, 0.6667, 0.1675], ["Ga", 0.3333, 1.0, 0.1675], ["Ga", 0.1667, 0.1667, 0.1675], ["Ga", 0.3333, 0.5, 0.1675], ["Ga", 0.5, 0.8333, 0.1675], ["Ga", 0.5, 0.3333, 0.1675], ["Ga", 0.6667, 0.6667, 0.1675], ["Ga", 0.8333, 1.0, 0.1675], ["Ga", 0.6667, 0.1667, 0.1675], ["Ga", 0.8333, 0.5, 0.1675], ["Ga", 0.0, 0.8333, 0.1675], ["Ga", 1.0, 0.3333, 0.1675], ["N", 0.0, 0.5, 0.1812], ["N", 0.1667, 0.8333, 0.1812], ["N", 0.0, 0.0, 0.1812], ["N", 0.1667, 0.3333, 0.1812], ["N", 0.3333, 0.6667, 0.1812], ["N", 0.3333, 0.1667, 0.1812], ["N", 0.5, 0.5, 0.1812], ["N", 0.6667, 0.8333, 0.1812], ["N", 0.5, 0.0, 0.1812], ["N", 0.6667, 0.3333, 0.1812], ["N", 0.8333, 0.6667, 0.1812], ["N", 0.8333, 0.1667, 0.1812], ["Ga", 0.0, 0.5, 0.2233], ["Ga", 0.1667, 0.8333, 0.2233], ["Ga", 0.0, 0.0, 0.2233], ["Ga", 0.1667, 0.3333, 0.2233], ["Ga", 0.3333, 0.6667, 0.2233], ["Ga", 0.3333, 0.1667, 0.2233], ["Ga", 0.5, 0.5, 0.2233], ["Ga", 0.6667, 0.8333, 0.2233], ["Ga", 0.5, 0.0, 0.2233], ["Ga", 0.6667, 0.3333, 0.2233], ["Ga", 0.8333, 0.6667, 0.2233], ["Ga", 0.8333, 0.1667, 0.2233], ["N", 0.1667, 0.6667, 0.2371], ["N", 0.3333, 1.0, 0.2371], ["N", 0.1667, 0.1667, 0.2371], ["N", 0.3333, 0.5, 0.2371], ["N", 0.5, 0.8333, 0.2371], ["N", 0.5, 0.3333, 0.2371], ["N", 0.6667, 0.6667, 0.2371], ["N", 0.8333, 1.0, 0.2371], ["N", 0.6667, 0.1667, 0.2371], ["N", 0.8333, 0.5, 0.2371], ["N", 0.0, 0.8333, 0.2371], ["N", 1.0, 0.3333, 0.2371], ["H", 0.3333, 1.0, 0.259], ["H", 0.1667, 0.1667, 0.259], ["H", 0.3333, 0.5, 0.259], ["H", 0.5, 0.8333, 0.259], ["H", 0.6667, 0.6667, 0.259], ["H", 0.6667, 0.1667, 0.259], ["H", 0.8333, 0.5, 0.259], ["H", 0.0, 0.8333, 0.259], ["H", 1.0, 0.3333, 0.259], ["O", 0.344, 0.8596, 0.6943], ["O", 0.8434, 0.3341, 0.688], ["O", 0.7398, 0.6997, 0.9032], ["O", 0.5221, 0.5415, 0.7392], ["O", 0.3157, 0.1819, 0.9597], ["O", 0.5021, 0.7979, 0.8166], ["Hf", 0.1651, 0.7117, 0.7204], ["O", 0.0377, 0.6528, 0.752], ["O", 0.6658, 0.3401, 0.861], ["O", 0.0623, 0.0653, 0.8527], ["Hf", 0.8638, 0.3528, 0.8756], ["O", 0.212, 0.6704, 0.9089], ["Sn", 0.8286, 0.9976, 0.6684], ["O", 0.5483, 0.0341, 0.8573], ["O", 0.8632, 0.7927, 0.7514], ["Sn", 0.8382, 0.5064, 0.6714], ["Hf", 0.055, 0.3764, 0.674], ["O", 0.8136, 0.146, 0.6429], ["Hf", 0.4574, 0.1479, 0.875], ["Sn", 0.7398, 0.4802, 0.8207], ["Sn", 0.6782, 0.504, 0.8892], ["O", 0.5845, 0.5055, 0.801], ["O", 0.4927, 0.3484, 0.9031], ["O", 0.5186, 0.2556, 0.755], ["O", 0.9189, 0.5004, 0.8457], ["O", 0.7139, 0.0553, 0.7849], ["O", 0.6662, 0.8319, 0.6422], ["O", 0.3419, 0.0223, 0.9107], ["O", 0.5127, 0.5015, 0.6407], ["Sn", 0.4587, 0.3914, 0.77], ["O", 0.1556, 0.3388, 0.9595], ["O", 0.69, 0.8374, 0.9596], ["O", 0.3146, 0.1584, 0.6443], ["O", 0.8437, 0.177, 0.9602], ["O", 0.7156, 0.5447, 0.6972], ["O", 0.9999, 0.8806, 0.9147], ["Sn", 0.1568, 0.512, 0.9381], ["Sn", 0.9096, 0.8985, 0.8776], ["Sn", 0.6122, 0.712, 0.832], ["O", 0.6708, 0.0091, 0.6895], ["O", 0.8523, 0.0143, 0.9074], ["O", 0.5122, 0.6897, 0.6977], ["Hf", 0.2069, 0.2019, 0.6772], ["O", 0.5037, 0.9876, 0.9588], ["Sn", 0.0368, 0.2265, 0.8454], ["O", 0.6567, 0.325, 0.9615], ["O", 0.8457, 0.1738, 0.8595], ["O", 0.0058, 0.17, 0.6858], ["Sn", 0.7928, 0.9369, 0.7717], ["Sn", 0.3324, 0.9915, 0.6644], ["O", 0.7659, 0.8136, 0.8041], ["Hf", 0.5147, 0.8762, 0.7193], ["O", 0.9964, 0.4811, 0.6449], ["Sn", 0.6675, 0.1733, 0.6688], ["O", 0.4488, 0.5933, 0.8572], ["O", 0.5159, 0.0276, 0.743], ["Hf", 0.3591, 0.3551, 0.9326], ["Hf", 0.2908, 0.5873, 0.876], ["O", 0.2129, 0.9116, 0.7412], ["O", 0.274, 0.4092, 0.6873], ["Sn", 0.6744, 0.0015, 0.8858], ["Sn", 0.8231, 0.7971, 0.941], ["O", 0.3756, 0.219, 0.8475], ["Sn", 0.8025, 0.3223, 0.9397], ["Sn", 0.1193, 0.1904, 0.7739], ["Sn", 0.1821, 0.0136, 0.9347], ["O", 0.8539, 0.6659, 0.9625], ["Sn", 0.0299, 0.8023, 0.7736], ["O", 0.7291, 0.8778, 0.8609], ["O", 0.1633, 0.1772, 0.916], ["O", 0.9791, 0.3383, 0.9152], ["O", 0.9539, 0.0903, 0.7502], ["O", 0.2461, 0.7018, 0.8477], ["O", 0.1455, 0.3134, 0.6423], ["O", 0.3379, 0.6646, 0.6414], ["O", 0.9867, 0.4828, 0.9608], ["O", 0.7039, 0.5971, 0.85], ["O", 0.8255, 0.4656, 0.9072], ["Hf", 0.4022, 0.889, 0.8295], ["O", 0.1674, 0.849, 0.6407], ["O", 0.6904, 0.3413, 0.6445], ["O", 0.013, 0.681, 0.6895], ["O", 0.4885, 0.1408, 0.6905], ["O", 0.1956, 0.8629, 0.9574], ["O", 0.5046, 0.0311, 0.6411], ["O", 0.4766, 0.4868, 0.9608], ["O", 0.0573, 0.2661, 0.805], ["O", 0.4317, 0.0537, 0.8032], ["O", 0.2918, 0.4777, 0.9126], ["O", 0.9771, 0.9802, 0.6424], ["Sn", 0.3309, 0.5229, 0.7235], ["O", 0.1405, 0.5199, 0.7059], ["Sn", 0.7136, 0.6928, 0.7213], ["Sn", 0.4936, 0.6512, 0.657], ["O", 0.0005, 0.0093, 0.9607], ["O", 0.9886, 0.7948, 0.86], ["O", 0.2935, 0.9672, 0.8542], ["O", 0.6622, 0.8414, 0.7381], ["O", 0.3455, 0.7041, 0.7374], ["Sn", 0.6087, 0.1523, 0.78], ["Hf", 0.2501, 0.0607, 0.8215], ["Hf", 0.0635, 0.7047, 0.8383], ["O", 0.4911, 0.8442, 0.9012], ["O", 0.1851, 0.8417, 0.8066], ["O", 0.3115, 0.6745, 0.9603], ["O", 0.6998, 0.1869, 0.9036], ["O", 0.0761, 0.9929, 0.791], ["O", 0.8408, 0.8424, 0.6895], ["Sn", 0.9916, 0.1662, 0.9355], ["O", 0.9187, 0.6546, 0.8052], ["O", 0.8632, 0.6622, 0.6421], ["O", 0.1651, 0.9918, 0.6855], ["O", 0.3035, 0.221, 0.7899], ["Sn", 0.3639, 0.8532, 0.9322], ["Sn", 0.9986, 0.8307, 0.6667], ["Sn", 0.3772, 0.0966, 0.7297], ["O", 0.2683, 0.3855, 0.7569], ["O", 0.2992, 0.214, 0.7154], ["O", 0.1072, 0.4127, 0.8634], ["O", 0.7369, 0.3335, 0.7969]]}, "structure_after_r2scan": {"lattice_angstrom": [[9.567, 5.524, 0.0], [-9.567, 5.524, 0.0], [0.0, 0.0, 46.524]], "sites_fractional": [["Ga", 0.0003, 0.4988, 0.6052], ["Ga", 0.1663, 0.8333, 0.6014], ["Ga", 0.9998, 0.0002, 0.6024], ["Ga", 0.1661, 0.3328, 0.6037], ["Ga", 0.3314, 0.6659, 0.6025], ["Ga", 0.3318, 0.1676, 0.6043], ["Ga", 0.5004, 0.4977, 0.6021], ["Ga", 0.6689, 0.8356, 0.6019], ["Ga", 0.5019, 0.0025, 0.6016], ["Ga", 0.6684, 0.335, 0.6042], ["Ga", 0.8342, 0.6657, 0.6027], ["Ga", 0.8338, 0.1676, 0.6029], ["N", 0.1643, 0.6648, 0.5896], ["N", 0.3339, 0.002, 0.5892], ["N", 0.1664, 0.1663, 0.5895], ["N", 0.3327, 0.4985, 0.589], ["N", 0.5007, 0.8347, 0.5891], ["N", 0.5006, 0.3306, 0.5899], ["N", 0.6689, 0.6679, 0.5891], ["N", 0.8344, 0.002, 0.5891], ["N", 0.6689, 0.1698, 0.5893], ["N", 0.8346, 0.4993, 0.5899], ["N", 0.9991, 0.8336, 0.5889], ["N", 0.9996, 0.3338, 0.5897], ["Ga", 0.1659, 0.6656, 0.5474], ["Ga", 0.3335, 0.0009, 0.5473], ["Ga", 0.167, 0.167, 0.5475], ["Ga", 0.3329, 0.4994, 0.5473], ["Ga", 0.4999, 0.8334, 0.5471], ["Ga", 0.5002, 0.3325, 0.5476], ["Ga", 0.6673, 0.6668, 0.5472], ["Ga", 0.8336, 0.0006, 0.5471], ["Ga", 0.6674, 0.1677, 0.5473], ["Ga", 0.8338, 0.4996, 0.5477], ["Ga", 0.9995, 0.8333, 0.5471], ["Ga", 0.0002, 0.3338, 0.5477], ["N", 0.0, 0.5, 0.5335], ["N", 0.1667, 0.8333, 0.5335], ["N", 0.0, 0.0, 0.5335], ["N", 0.1667, 0.3333, 0.5335], ["N", 0.3333, 0.6667, 0.5335], ["N", 0.3333, 0.1667, 0.5335], ["N", 0.5, 0.5, 0.5335], ["N", 0.6667, 0.8333, 0.5335], ["N", 0.5, 0.0, 0.5335], ["N", 0.6667, 0.3333, 0.5335], ["N", 0.8333, 0.6667, 0.5335], ["N", 0.8333, 0.1667, 0.5335], ["Ga", 0.0, 0.5, 0.4914], ["Ga", 0.1667, 0.8333, 0.4914], ["Ga", 0.0, 0.0, 0.4914], ["Ga", 0.1667, 0.3333, 0.4914], ["Ga", 0.3333, 0.6667, 0.4914], ["Ga", 0.3333, 0.1667, 0.4914], ["Ga", 0.5, 0.5, 0.4914], ["Ga", 0.6667, 0.8333, 0.4914], ["Ga", 0.5, 0.0, 0.4914], ["Ga", 0.6667, 0.3333, 0.4914], ["Ga", 0.8333, 0.6667, 0.4914], ["Ga", 0.8333, 0.1667, 0.4914], ["N", 0.1667, 0.6667, 0.4777], ["N", 0.3333, 1.0, 0.4777], ["N", 0.1667, 0.1667, 0.4777], ["N", 0.3333, 0.5, 0.4777], ["N", 0.5, 0.8333, 0.4777], ["N", 0.5, 0.3333, 0.4777], ["N", 0.6667, 0.6667, 0.4777], ["N", 0.8333, 1.0, 0.4777], ["N", 0.6667, 0.1667, 0.4777], ["N", 0.8333, 0.5, 0.4777], ["N", 0.0, 0.8333, 0.4777], ["N", 1.0, 0.3333, 0.4777], ["Ga", 0.1667, 0.6667, 0.4356], ["Ga", 0.3333, 1.0, 0.4356], ["Ga", 0.1667, 0.1667, 0.4356], ["Ga", 0.3333, 0.5, 0.4356], ["Ga", 0.5, 0.8333, 0.4356], ["Ga", 0.5, 0.3333, 0.4356], ["Ga", 0.6667, 0.6667, 0.4356], ["Ga", 0.8333, 1.0, 0.4356], ["Ga", 0.6667, 0.1667, 0.4356], ["Ga", 0.8333, 0.5, 0.4356], ["Ga", 0.0, 0.8333, 0.4356], ["Ga", 1.0, 0.3333, 0.4356], ["N", 0.0, 0.5, 0.4218], ["N", 0.1667, 0.8333, 0.4218], ["N", 0.0, 0.0, 0.4218], ["N", 0.1667, 0.3333, 0.4218], ["N", 0.3333, 0.6667, 0.4218], ["N", 0.3333, 0.1667, 0.4218], ["N", 0.5, 0.5, 0.4218], ["N", 0.6667, 0.8333, 0.4218], ["N", 0.5, 0.0, 0.4218], ["N", 0.6667, 0.3333, 0.4218], ["N", 0.8333, 0.6667, 0.4218], ["N", 0.8333, 0.1667, 0.4218], ["Ga", 0.0, 0.5, 0.3798], ["Ga", 0.1667, 0.8333, 0.3798], ["Ga", 0.0, 0.0, 0.3798], ["Ga", 0.1667, 0.3333, 0.3798], ["Ga", 0.3333, 0.6667, 0.3798], ["Ga", 0.3333, 0.1667, 0.3798], ["Ga", 0.5, 0.5, 0.3798], ["Ga", 0.6667, 0.8333, 0.3798], ["Ga", 0.5, 0.0, 0.3798], ["Ga", 0.6667, 0.3333, 0.3798], ["Ga", 0.8333, 0.6667, 0.3798], ["Ga", 0.8333, 0.1667, 0.3798], ["N", 0.1667, 0.6667, 0.366], ["N", 0.3333, 1.0, 0.366], ["N", 0.1667, 0.1667, 0.366], ["N", 0.3333, 0.5, 0.366], ["N", 0.5, 0.8333, 0.366], ["N", 0.5, 0.3333, 0.366], ["N", 0.6667, 0.6667, 0.366], ["N", 0.8333, 1.0, 0.366], ["N", 0.6667, 0.1667, 0.366], ["N", 0.8333, 0.5, 0.366], ["N", 0.0, 0.8333, 0.366], ["N", 1.0, 0.3333, 0.366], ["H", 0.3333, 1.0, 0.3441], ["H", 0.1667, 0.1667, 0.3441], ["H", 0.3333, 0.5, 0.3441], ["H", 0.5, 0.8333, 0.3441], ["H", 0.6667, 0.6667, 0.3441], ["H", 0.6667, 0.1667, 0.3441], ["H", 0.8333, 0.5, 0.3441], ["H", 0.0, 0.8333, 0.3441], ["H", 1.0, 0.3333, 0.3441], ["Ga", 0.997, 0.4994, 0.0009], ["Ga", 0.1688, 0.8355, 0.9981], ["Ga", 0.0, 0.001, 0.0017], ["Ga", 0.1656, 0.334, 0.0008], ["Ga", 0.3339, 0.6688, 0.0001], ["Ga", 0.3349, 0.1688, 0.9995], ["Ga", 0.5001, 0.5003, 0.9996], ["Ga", 0.6675, 0.8312, 0.9987], ["Ga", 0.5001, 0.9979, 0.9976], ["Ga", 0.6643, 0.3315, 0.0004], ["Ga", 0.8332, 0.6633, 0.0011], ["Ga", 0.832, 0.1642, 0.001], ["N", 0.1649, 0.6682, 0.0132], ["N", 0.3347, 0.0015, 0.0128], ["N", 0.1674, 0.1685, 0.0138], ["N", 0.3318, 0.5009, 0.0135], ["N", 0.5016, 0.8323, 0.0132], ["N", 0.4991, 0.3332, 0.0139], ["N", 0.666, 0.665, 0.0139], ["N", 0.8328, 0.9991, 0.0141], ["N", 0.6651, 0.1633, 0.0135], ["N", 0.8318, 0.497, 0.0146], ["N", 0.0032, 0.8351, 0.0135], ["N", 0.999, 0.3327, 0.0142], ["Ga", 0.1665, 0.6675, 0.0554], ["Ga", 0.3339, 0.0003, 0.0549], ["Ga", 0.1672, 0.1672, 0.0558], ["Ga", 0.3335, 0.5005, 0.0556], ["Ga", 0.5008, 0.8337, 0.0551], ["Ga", 0.4999, 0.3334, 0.0556], ["Ga", 0.6663, 0.6666, 0.0555], ["Ga", 0.8327, 0.9995, 0.0559], ["Ga", 0.6658, 0.1657, 0.0554], ["Ga", 0.833, 0.4994, 0.0561], ["Ga", 0.0012, 0.8335, 0.0555], ["Ga", 0.9999, 0.3332, 0.056], ["N", 0.0, 0.5, 0.0696], ["N", 0.1667, 0.8333, 0.0696], ["N", 0.0, 0.0, 0.0696], ["N", 0.1667, 0.3333, 0.0696], ["N", 0.3333, 0.6667, 0.0696], ["N", 0.3333, 0.1667, 0.0696], ["N", 0.5, 0.5, 0.0696], ["N", 0.6667, 0.8333, 0.0696], ["N", 0.5, 0.0, 0.0696], ["N", 0.6667, 0.3333, 0.0696], ["N", 0.8333, 0.6667, 0.0696], ["N", 0.8333, 0.1667, 0.0696], ["Ga", 0.0, 0.5, 0.1116], ["Ga", 0.1667, 0.8333, 0.1116], ["Ga", 0.0, 0.0, 0.1116], ["Ga", 0.1667, 0.3333, 0.1116], ["Ga", 0.3333, 0.6667, 0.1116], ["Ga", 0.3333, 0.1667, 0.1116], ["Ga", 0.5, 0.5, 0.1116], ["Ga", 0.6667, 0.8333, 0.1116], ["Ga", 0.5, 0.0, 0.1116], ["Ga", 0.6667, 0.3333, 0.1116], ["Ga", 0.8333, 0.6667, 0.1116], ["Ga", 0.8333, 0.1667, 0.1116], ["N", 0.1667, 0.6667, 0.1254], ["N", 0.3333, 1.0, 0.1254], ["N", 0.1667, 0.1667, 0.1254], ["N", 0.3333, 0.5, 0.1254], ["N", 0.5, 0.8333, 0.1254], ["N", 0.5, 0.3333, 0.1254], ["N", 0.6667, 0.6667, 0.1254], ["N", 0.8333, 1.0, 0.1254], ["N", 0.6667, 0.1667, 0.1254], ["N", 0.8333, 0.5, 0.1254], ["N", 0.0, 0.8333, 0.1254], ["N", 1.0, 0.3333, 0.1254], ["Ga", 0.1667, 0.6667, 0.1675], ["Ga", 0.3333, 1.0, 0.1675], ["Ga", 0.1667, 0.1667, 0.1675], ["Ga", 0.3333, 0.5, 0.1675], ["Ga", 0.5, 0.8333, 0.1675], ["Ga", 0.5, 0.3333, 0.1675], ["Ga", 0.6667, 0.6667, 0.1675], ["Ga", 0.8333, 1.0, 0.1675], ["Ga", 0.6667, 0.1667, 0.1675], ["Ga", 0.8333, 0.5, 0.1675], ["Ga", 0.0, 0.8333, 0.1675], ["Ga", 1.0, 0.3333, 0.1675], ["N", 0.0, 0.5, 0.1812], ["N", 0.1667, 0.8333, 0.1812], ["N", 0.0, 0.0, 0.1812], ["N", 0.1667, 0.3333, 0.1812], ["N", 0.3333, 0.6667, 0.1812], ["N", 0.3333, 0.1667, 0.1812], ["N", 0.5, 0.5, 0.1812], ["N", 0.6667, 0.8333, 0.1812], ["N", 0.5, 0.0, 0.1812], ["N", 0.6667, 0.3333, 0.1812], ["N", 0.8333, 0.6667, 0.1812], ["N", 0.8333, 0.1667, 0.1812], ["Ga", 0.0, 0.5, 0.2233], ["Ga", 0.1667, 0.8333, 0.2233], ["Ga", 0.0, 0.0, 0.2233], ["Ga", 0.1667, 0.3333, 0.2233], ["Ga", 0.3333, 0.6667, 0.2233], ["Ga", 0.3333, 0.1667, 0.2233], ["Ga", 0.5, 0.5, 0.2233], ["Ga", 0.6667, 0.8333, 0.2233], ["Ga", 0.5, 0.0, 0.2233], ["Ga", 0.6667, 0.3333, 0.2233], ["Ga", 0.8333, 0.6667, 0.2233], ["Ga", 0.8333, 0.1667, 0.2233], ["N", 0.1667, 0.6667, 0.2371], ["N", 0.3333, 1.0, 0.2371], ["N", 0.1667, 0.1667, 0.2371], ["N", 0.3333, 0.5, 0.2371], ["N", 0.5, 0.8333, 0.2371], ["N", 0.5, 0.3333, 0.2371], ["N", 0.6667, 0.6667, 0.2371], ["N", 0.8333, 1.0, 0.2371], ["N", 0.6667, 0.1667, 0.2371], ["N", 0.8333, 0.5, 0.2371], ["N", 0.0, 0.8333, 0.2371], ["N", 1.0, 0.3333, 0.2371], ["H", 0.3333, 1.0, 0.259], ["H", 0.1667, 0.1667, 0.259], ["H", 0.3333, 0.5, 0.259], ["H", 0.5, 0.8333, 0.259], ["H", 0.6667, 0.6667, 0.259], ["H", 0.6667, 0.1667, 0.259], ["H", 0.8333, 0.5, 0.259], ["H", 0.0, 0.8333, 0.259], ["H", 1.0, 0.3333, 0.259], ["O", 0.3443, 0.86, 0.6941], ["O", 0.841, 0.3337, 0.6884], ["O", 0.7404, 0.6925, 0.9035], ["O", 0.5223, 0.542, 0.7394], ["O", 0.3147, 0.1779, 0.9597], ["O", 0.5016, 0.7904, 0.8158], ["Hf", 0.1647, 0.7107, 0.7201], ["O", 0.0399, 0.6525, 0.752], ["O", 0.6664, 0.3351, 0.861], ["O", 0.0597, 0.0572, 0.8537], ["Hf", 0.8646, 0.3472, 0.8755], ["O", 0.2108, 0.6657, 0.909], ["Sn", 0.8286, 0.9985, 0.6684], ["O", 0.5486, 0.0262, 0.8573], ["O", 0.8616, 0.7902, 0.7518], ["Sn", 0.8371, 0.5066, 0.6715], ["Hf", 0.0535, 0.376, 0.6741], ["O", 0.8142, 0.1478, 0.6432], ["Hf", 0.4576, 0.1411, 0.875], ["Sn", 0.7418, 0.4796, 0.8208], ["Sn", 0.6786, 0.4978, 0.8892], ["O", 0.5846, 0.5083, 0.8014], ["O", 0.4938, 0.3435, 0.9034], ["O", 0.5151, 0.2546, 0.755], ["O", 0.9196, 0.4956, 0.8454], ["O", 0.7106, 0.0538, 0.7852], ["O", 0.6673, 0.8342, 0.6424], ["O", 0.3414, 0.0176, 0.9107], ["O", 0.5118, 0.5028, 0.6412], ["Sn", 0.4593, 0.393, 0.7703], ["O", 0.1551, 0.3347, 0.9595], ["O", 0.6878, 0.832, 0.9598], ["O", 0.3143, 0.1581, 0.6443], ["O", 0.8432, 0.1716, 0.9603], ["O", 0.7177, 0.5446, 0.6982], ["O", 0.9997, 0.8761, 0.9147], ["Sn", 0.1561, 0.5072, 0.9381], ["Sn", 0.9067, 0.8879, 0.8775], ["Sn", 0.612, 0.7057, 0.8314], ["O", 0.6708, 0.0101, 0.6896], ["O", 0.8494, 0.0051, 0.9081], ["O", 0.5128, 0.6893, 0.6977], ["Hf", 0.2063, 0.2026, 0.6772], ["O", 0.5016, 0.9817, 0.959], ["Sn", 0.039, 0.2207, 0.8465], ["O", 0.6582, 0.3213, 0.9614], ["O", 0.8473, 0.1672, 0.8602], ["O", 0.0044, 0.1698, 0.6863], ["Sn", 0.792, 0.9372, 0.7722], ["Sn", 0.3319, 0.9913, 0.6642], ["O", 0.771, 0.8175, 0.8049], ["Hf", 0.5147, 0.8766, 0.7192], ["O", 0.9955, 0.4817, 0.6452], ["Sn", 0.6665, 0.1738, 0.6686], ["O", 0.4502, 0.5893, 0.8573], ["O", 0.516, 0.0282, 0.7426], ["Hf", 0.3593, 0.3511, 0.9327], ["Hf", 0.2935, 0.5844, 0.8762], ["O", 0.2144, 0.9103, 0.741], ["O", 0.2731, 0.4083, 0.6877], ["Sn", 0.6736, 0.9939, 0.8861], ["Sn", 0.8231, 0.7957, 0.941], ["O", 0.3763, 0.2148, 0.8478], ["Sn", 0.8023, 0.3161, 0.9396], ["Sn", 0.1216, 0.1905, 0.7739], ["Sn", 0.1814, 0.0097, 0.9346], ["O", 0.8496, 0.6623, 0.9625], ["Sn", 0.0294, 0.8003, 0.7738], ["O", 0.726, 0.8683, 0.8614], ["O", 0.1629, 0.1733, 0.916], ["O", 0.9787, 0.3321, 0.9151], ["O", 0.9519, 0.0935, 0.7514], ["O", 0.2494, 0.6996, 0.8479], ["O", 0.1457, 0.3138, 0.6426], ["O", 0.3373, 0.6663, 0.6417], ["O", 0.9863, 0.4779, 0.9608], ["O", 0.7048, 0.5934, 0.8504], ["O", 0.8253, 0.4587, 0.907], ["Hf", 0.4039, 0.8842, 0.8289], ["O", 0.1666, 0.8488, 0.6408], ["O", 0.6892, 0.3421, 0.6446], ["O", 0.0125, 0.6814, 0.6894], ["O", 0.4875, 0.1412, 0.6904], ["O", 0.1949, 0.8603, 0.9576], ["O", 0.5048, 0.031, 0.6412], ["O", 0.4754, 0.4808, 0.961], ["O", 0.0634, 0.2626, 0.8063], ["O", 0.4331, 0.0513, 0.803], ["O", 0.2931, 0.475, 0.9127], ["O", 0.9777, 0.9821, 0.6427], ["Sn", 0.3309, 0.5224, 0.7236], ["O", 0.1378, 0.517, 0.7064], ["Sn", 0.7136, 0.6942, 0.7213], ["Sn", 0.4945, 0.6543, 0.6568], ["O", 0.0004, 0.0061, 0.9608], ["O", 0.9908, 0.7866, 0.8608], ["O", 0.2957, 0.9633, 0.8537], ["O", 0.6618, 0.8418, 0.7384], ["O", 0.3454, 0.7036, 0.7373], ["Sn", 0.6075, 0.1518, 0.7792], ["Hf", 0.2539, 0.0591, 0.8211], ["Hf", 0.0656, 0.6992, 0.8382], ["O", 0.4894, 0.8374, 0.9016], ["O", 0.1845, 0.8379, 0.8066], ["O", 0.3093, 0.6693, 0.9605], ["O", 0.699, 0.18, 0.9036], ["O", 0.0809, 0.9932, 0.7904], ["O", 0.8412, 0.8438, 0.6897], ["Sn", 0.9908, 0.1613, 0.9355], ["O", 0.9192, 0.6523, 0.8052], ["O", 0.8612, 0.6629, 0.6424], ["O", 0.1645, 0.9921, 0.6855], ["O", 0.3062, 0.2251, 0.7907], ["Sn", 0.3617, 0.8476, 0.9324], ["Sn", 0.9982, 0.8313, 0.6666], ["Sn", 0.3754, 0.0968, 0.7293], ["O", 0.2682, 0.3881, 0.7574], ["O", 0.294, 0.2125, 0.7161], ["O", 0.1089, 0.4083, 0.864], ["O", 0.7314, 0.3325, 0.7962]]}, "definitions": "The barrier for holes is the channel's valence edge less the insulator's, and that for electrons is the insulator's conduction edge less the channel's. By our own rule, the glass's valence edge passes over one filled level for every 20 anions, which in oxides usually puts it 0.2 to 0.7 eV under the highest, and with nitrogen can put it further. Its conduction edge passes over up to as many empty levels that are spread over fewer than ten atoms.", "run_times": ["r²SCAN and HSE06 on the channel's crystal (4 atoms): 11 s on 16 vCPUs (Intel Xeon).", "melt, quench and vibrations of the glass with PET-MAD, 6 runs (108 atoms): 1,080 to 2,006 s each on 4 vCPUs (AMD EPYC, Intel Xeon).", "r²SCAN relaxation of the glass in the DFT code, 6 runs (108 atoms): 212 to 473 s each on 16 vCPUs (Intel Xeon).", "levels of the glass in the DFT code, once with HSE06 and twice with dielectric-dependent PBE0, 6 runs (108 atoms): 682 to 1,866 s each on 16 vCPUs (Intel Xeon).", "melt and quench of the insulator on the channel with PET-MAD, 10 runs (288 atoms): 807 to 1,310 s each on 16 vCPUs (AMD EPYC, Intel Xeon).", "r²SCAN relaxation of the stack in the DFT code, 10 runs (378 atoms): 413 to 1,434 s each on 16 vCPUs (Intel Xeon)."]}